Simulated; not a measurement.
{"formula": "Ca2ScGaTe5", "space_group": "Cmc2_1", "property": "band gap", "method": {"name": "HSE06, without phonons or spin–orbit coupling, but for the values that name the coupling", "program": "dft", "known_error": "In our tests on 150 semiconductors to which it gave 1 to 4 eV, HSE06 missed the measured gap by 0.3 eV on average, and was up to about 1 eV too narrow in ionic ones."}, "notes": ["The change that spin–orbit coupling makes to the gap is from HSE06 made self-consistent with it.", "In our tests on 16 gaps under 4 eV, HSE06 with the coupling was 0.2 eV narrower than measured on average, and it can be 1 eV narrower in an ionic crystal.", "Coordinates of k are in the reciprocal axes of the conventional cell."], "values": {"band_gap_eV": 1.29, "gap_type": "indirect", "valence_top_at": "Γ", "conduction_bottom_at": "zone-boundary point k = (0, 1, 0)", "least_direct_gap_eV": 1.37, "least_direct_gap_at": "Γ", "band_gap_with_spin_orbit_eV": 1.04, "least_direct_gap_with_spin_orbit_eV": 1.11}, "structure": {"cell": {"a": 4.19, "b": 19.127, "c": 13.39}, "sites": [["Ca", "4a", 0, 0.119, 0], ["Ca", "4a", 0, 0.1279, 0.3561], ["Sc", "4a", 0, 0.2056, 0.6529], ["Ga", "4a", 0, 0.4397, 0.2441], ["Te", "4a", 0, 0.0466, 0.6273], ["Te", "4a", 0, 0.2903, 0.004], ["Te", "4a", 0, 0.3091, 0.3107], ["Te", "4a", 0, 0.3553, 0.6746], ["Te", "4a", 0, 0.4971, 0.9115]], "relaxed_in": "r²SCAN+rVV10", "starting_structure": "a calculated one from the Alexandria database"}, "ground_state": {"method": "r²SCAN+rVV10", "program": "dft", "energy_above_hull_meV_per_atom": 53, "band_gap_eV": 0.95, "band_gap_with_spin_orbit_eV": 0.72, "magnetic_order": "none"}, "run_times": {"this_property": ["HSE06 single point with band energies (18 atoms, 40 k-points, bands at 2 k-points): 38 s on 32 vCPUs (AMD EPYC).", "HSE06 single point with band energies (18 atoms, 10 k-points, bands at 2 k-points): 29 s on 16 vCPUs (AMD EPYC).", "HSE06+SOC single point with band energies (18 atoms, 10 k-points, bands at 2 k-points): 2.0 min on 32 vCPUs (AMD EPYC).", "Together these used 94 vCPU-minutes."]}}